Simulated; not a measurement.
{"title": "A matched pair for the selective deposition of HfO₂: Hf(NMe₂)₄, with iPrOH as the inhibitor, on W(110) and on HfO₂", "precursor": "Hf(NMe₂)₄ [tetrakis(dimethylamido)hafnium]", "inhibitor": "iPrOH [isopropanol]", "co-reactant": "H₂O [water]", "series": ["Selective deposition: Hf(NMe₂)₄ [tetrakis(dimethylamido)hafnium], after each inhibitor, on two surfaces. The first is bare W(110), and the second is amorphous HfO₂ with 6.7 OH per nm²"], "method": "Plane-wave PAW DFT, on periodic slabs. Learned potentials quenched any glass and proposed the poses and paths, and r²SCAN+rVV10 refined the lowest, so it gives the structures, bond lengths and charges. The other functionals' energies are single points on those structures, with hybrids only where the slab has a gap. A lower pose or path may exist, and only a few sorts of first reaction were searched. On a layer those were up to three sorts at what is left of the surface, and one attack on the inhibitor.", "known_errors": "Such calculations failed our test of whether they predict a measured selectivity. A kinetic rule, which we fixed beforehand, turned their energies into a call of growth on one surface, on the other, or with no selectivity. It was right for 22 of 50 published cases (44%), where always saying “no selectivity” is right for 25. Of the 25 selective cases it got 6 and had 3 backwards, and it called 9 of the other 25 selective. Where all the functionals agreed it was right for 19 of 38. On 24 further cases it got 11, as does that same guess. This tests the slabs, the energies and that rule together, and says nothing of any one energy's accuracy. The simpler comparisons of rates that are given here weren't tested themselves, and neither they nor the methods' agreement should be read as a forecast of whether or where a film grows. Each surface is one small, ideal patch, which is taken to stay as it is. A rate is that of the most reactive site that was found, however scarce, so a face with few such sites can seem as reactive as one with many. Steps, grain boundaries, dirt, later reactions, the precursor's decomposition in the gas and the growth of nuclei are left out, so a ratio of first steps' rates isn't a film's selectivity. This method's transition states missed our check against measurements: r²SCAN+rVV10 put 18 of 19, mostly of small molecules on silicon and metals, lower against the gas than experiments do, and was off by 0.38 eV on average (76% of their mean size, or 3.7 decades in a rate at 250 °C), and rev-vdW-DF2 by 0.30 eV (59%). A second check judged r²SCAN+rVV10's mean errors by pass marks that we fixed beforehand. Its measurements are mostly of small molecules, and its desorptions mostly of weakly bound ones, near 200 K. The 55 free-energy barriers to desorption from metals were 22% off, mostly too high, which passes, but is no better than guessing one value for all (rev-vdW-DF2 was 30% off, mostly too low, and misses). Without Au and Ag r²SCAN+rVV10's error is 32%, which would miss. The 31 on bare oxides and graphite were 18% off, which passes (rev-vdW-DF2 was 29% off, and misses). The 20 prefactors of desorption were 1.5 decades off, mostly too high, which only just passes, but is no better than guessing one value for all. The 16 free-energy barriers to a first reaction on metals were 26% off, mostly too low, which misses (rev-vdW-DF2 was 26% off, mostly too low, and misses). The 14 free-energy barriers to a layer's decomposition on metals were 51% off, mostly too high, which misses, and is no better than guessing one value for all (rev-vdW-DF2 was 50% off, and misses). The worst was four times too high, in a perfect layer that left its fragments no free site, and 3 more layers gave no value. The 10 chances that a precursor reacts at a collision were 4.2 decades off, too high in 8, which misses, and is no better than guessing one value for all (rev-vdW-DF2 was 4.0 decades off, too high in 8, and misses). About half of those references are our estimates from the dose that saturates a face, whereas the calculation is for its best site. The 12 chances that H₂ or CH₄ reacts at a collision with a metal were 1.6 decades off, too high in 12, which passes (rev-vdW-DF2 was 1.0 decades off, too high in 10, and passes). The 43 full layers' densities were 27% off, which misses. On metals the outcome was right for 42 of 43 molecules that react on heating, and 18 of 27 that leave whole, which misses. Another 5 of its slowest cases hadn't ended. No rate was checked for a precursor of Mo, Ru or Hf, on a native oxide, or for any precursor on a layer.", "definitions": "Energies are electronic ones, in eV, with no zero-point term. A binding energy, a top and a reaction energy count from the surface and the molecule apart, and are negative where they lie lower. A reaction's top is its highest saddle, or what stands in for one, and its products may lie higher still. Its barrier is that top above the whole molecule's bound state, as it's given. No barrier was searched between that state and the gas or a path's start, so the desorption barrier is taken as the binding's size. A reaction's values are those of the site where its path was followed, and its product may lie lower at another. A table of the fastest reaction's rates takes each method's own fastest at each temperature. But on a layer each reaction's way in from the gas was followed too, and gives the top where it's the harder step. A layer's loss counts from the intact layer, with any co-reactant apart. It's that of one of the better-held molecules, so a weaker one may go sooner, and the last ones later. A method that has no value for it is given r²SCAN+rVV10's in the fates. Those and the uptakes are a freshly dosed layer's, before any co-reactant. A star marks what is bound to the surface, and ·H a molecule or ligand that has taken up a hydrogen.", "rates": {"about": "Rates are by transition-state theory, from each named method's energies on r²SCAN+rVV10's structures, with a value for each temperature. The spread is the range of the methods' logarithms. rev-vdW-DF2 and optB88-vdW are close kin, so their agreement shows little. Gases are ideal, with their translation, rigid rotation, symmetry number and spin. Calculated vibrations are r²SCAN+rVV10's harmonic ones, of the whole molecule and of the surface's light atoms that it engages. A small imaginary one counts as real, and any under 50 cm⁻¹ is raised to that. Estimated vibrations come from a rule of ours, which turns a gas's rigid motions into soft vibrations and is fitted to calculated ones, so their prefactors are only typical ones. On 919 calculated states, most of them outside that fit, it misses the free energy's thermal part by 12% on average (about 13-fold in a rate at 280 °C), and by far more with bulky ligands, so it's shifted to match a like calculated state where there is one. For a bulky precursor that is bonded or reacting on an insulator's layer, that shift instead comes from fits of ours to how tightly its structure is held, made on about 4,000 calculated states. With each face left out in turn, they miss those states' thermal part by 5% on average (about threefold in a rate at 250 °C). They're less sure in the most crowded states, and at a top that is no saddle. On a conductor's layer the same fits are used, and are less sure, since they were made on insulators. They're corrected there by half of their mean miss on the clean face, for that precursor or else for others. Every site is taken to cover 0.2 nm², to match the calculated one, to ignore its neighbours and to trap each molecule that strikes it while it's empty. Desorption follows from that by detailed balance. “At once” marks a constant over kT/h, about 10¹³ s⁻¹, where this theory fails and no spread is given. A reaction's rate is how fast an unreacted site is converted for good, if that were its only reaction. A product can fall back until its by-product leaves, or until a further step uses it up, which is assumed to take a second. Only the time that a site spends unreacted is counted, so a rate can exceed that step's. A layer's group that leaves as a molecule counts as lost only once it's in the gas. An H atom that splits off an arriving molecule on a metal is assumed not to return. The rate includes the wait for a molecule, so it can't exceed the collisions, and methods that all reach that limit may still differ on the barrier. Tunnelling, other conformers and a weakly bound molecule's free gliding are left out, so the spread isn't the whole error. These are single steps on an ideal face, and not rates of growth.", "celsius": [150, 250, 350], "pressures_Pa": {"precursor": 10, "inhibitor": 100, "co-reactant": 100}}, "surfaces": {"W(110)": {"is": "bare W(110)", "work_function_eV": {"r²SCAN+rVV10": 4.99}}, "HfO₂": {"is": "amorphous HfO₂ with 6.7 OH per nm²", "note": "This is one patch of 1.2 nm² of one glass, whose sites differ from each other and from other patches'.", "slab's_band_edges_from_the_vacuum_eV": {"r²SCAN+rVV10": {"highest_filled": -5.69, "lowest_empty": -1.4}, "HSE06-D3(BJ)": {"highest_filled": -6.39, "lowest_empty": -1.07}}}}, "precursor_on_the_clean_surfaces": {"W(110)": {"cell": "1.13 nm², 64 atoms before the gas, 3×3 k-points and 510 eV", "whole_molecule": {"held_by": "3 bonds between its Hf and the face's W and 3 bonds between its N and the face's W", "shortest_distances_Å": {"its Hf to the face's W": 2.97, "its N to the face's W": 2.3}, "its_most_stretched_bond": "Hf–N, by 7%", "bader_charge_of_the_bound_molecule_e": -0.37, "binding_energy_eV": {"r²SCAN+rVV10": -4.02, "rev-vdW-DF2": -3.41, "optB88-vdW": -3.36, "spread": "0.66 eV (16%)"}, "vibrations": "calculated", "desorption": {"log10_rate_constant_per_second": {"r²SCAN+rVV10": [-23.7, -14.6, -8.5], "rev-vdW-DF2": [-16.6, -8.8, -3.6], "optB88-vdW": [-15.9, -8.3, -3.2], "spread": [7.8, 6.3, 5.3]}}}, "fastest_reaction_by_r²SCAN+rVV10_at_250_C": {"equation": "Hf(NMe₂)₄ → C₈H₂₃HfN₄* + H*, by C–H scission", "sort": "scission of one of its C–H bonds", "lengths_at_its_top_Å": {"C–H, parting": 1.48}, "bader_charge_of_the_gas's_atoms_at_its_end_e": -1.24, "reaction_energy_eV": {"r²SCAN+rVV10": -4.89, "rev-vdW-DF2": -4.13, "optB88-vdW": -3.96, "spread": "0.93 eV (19%)"}, "vibrations": "calculated"}, "other_reactions": [{"equation": "Hf(NMe₂)₄ → Hf(NMe₂)₃* + NMe₂*", "doubts": ["Some of these results are doubtful; see the notes after them."], "r²SCAN+rVV10": {"reaction_energy_eV": -4.24}, "notes_on_the_results": {"doubts": ["At 250 °C its product mostly falls back.", "One of its bonds parts where no saddle was located, so its saddle is that of another stage."]}}]}, "HfO₂": {"cell": "1.19 nm², 105 atoms before the gas, 1×1 k-points and 540 eV", "doubts": ["Some of these results are doubtful; see the notes after them."], "whole_molecule": {"held_by": "1 bond between its Hf and the face's O, 1 bond between its N and the face's Hf and 1 hydrogen bond between its N and the face's H", "shortest_distances_Å": {"its Hf to the face's O": 2.13, "its N to the face's Hf": 2.33, "its N to the face's H": 1.88}, "its_most_stretched_bond": "Hf–N, by 11%", "bader_charge_of_the_bound_molecule_e": 0.07, "binding_energy_eV": {"r²SCAN+rVV10": -2.19, "rev-vdW-DF2": -1.83, "optB88-vdW": -2.14, "HSE06-D3(BJ)": -2.18, "ωB97M-V": -2.24, "spread": "0.41 eV (19%)"}, "vibrations": "calculated", "desorption": {"log10_rate_constant_per_second": {"r²SCAN+rVV10": [-2.5, 2.2, 5.5], "rev-vdW-DF2": [1.7, 5.7, 8.3], "optB88-vdW": [-1.9, 2.7, 5.9], "HSE06-D3(BJ)": [-2.4, 2.3, 5.5], "ωB97M-V": [-3.2, 1.7, 5.0], "spread": [4.9, 4.0, 3.3]}}}, "fastest_reaction_by_r²SCAN+rVV10_at_250_C": {"equation": "O–H* + Hf(NMe₂)₄ → O–Hf(NMe₂)₃* + HNMe₂", "doubts": ["Some of these results are doubtful; see the notes after them."], "sort": "exchange of its NMe₂ with the face's O–H", "lengths_at_its_top_Å": {"O–H, parting": 1.1, "H–N, forming": 1.5, "Hf–O, forming": 2.56}, "desorption_barrier_of_the_by_product_eV": {"r²SCAN+rVV10": 1.08, "rev-vdW-DF2": 0.94, "optB88-vdW": 1.08, "HSE06-D3(BJ)": 0.92, "ωB97M-V": 1.17, "spread": "0.25 eV (23%)"}, "vibrations": "calculated and estimated", "notes_on_the_results": {"doubts": ["Another proposed path, which might be lower, came to nothing in DFT."]}}, "other_reactions": [{"equation": "Hf(NMe₂)₄ → HfC₈H₂₄N₄(H)*, with what it took from the face in brackets", "no_result": "DFT followed it, but its top, its product or its rate was unsound, so its values are left out. As calculated it wasn't clearly faster than those that are given, though it might be."}, {"equation": "Hf(NMe₂)₄ → Hf(NMe₂)₃* + NMe₂*", "no_result": "DFT followed it, but its top, its product or its rate was unsound, so its values are left out. As calculated it wasn't clearly faster than those that are given, though it might be."}], "notes_on_the_results": {"doubts": ["The face has rearranged under the bound molecule, in that 1 of its Hf–O bonds parted. The binding includes that, and no barrier to it was searched for."]}}}, "inhibitor_on_the_clean_surfaces": {"W(110)": {"cell": "1.13 nm², 64 atoms before the gas, 3×3 k-points and 540 eV", "whole_molecule": {"held_by": "1 bond between its O and the face's W", "shortest_distances_Å": {"its O to the face's W": 2.17}, "bader_charge_of_the_bound_molecule_e": 0.0, "binding_energy_eV": {"r²SCAN+rVV10": -1.22, "rev-vdW-DF2": -1.04, "optB88-vdW": -1.09, "spread": "0.18 eV (15%)"}, "vibrations": "calculated", "desorption": {"log10_prefactor_per_second_at_250_C": 16.3, "log10_rate_constant_per_second": {"r²SCAN+rVV10": [3.0, 5.5, 7.2], "rev-vdW-DF2": [7.3, 8.7], "optB88-vdW": [4.5, 6.8, 8.3]}}}, "fastest_reaction_by_r²SCAN+rVV10_at_250_C": {"equation": "iPrOH → OiPr* + H*, by O–H scission", "doubts": ["Some of these results are doubtful; see the notes after them."], "sort": "scission of its O–H bond", "lengths_at_its_top_Å": {"O–H, parting": 1.18}, "bader_charge_of_the_gas's_atoms_at_its_end_e": -1.17, "reaction_energy_eV": {"r²SCAN+rVV10": -2.91, "rev-vdW-DF2": -2.54, "optB88-vdW": -2.57, "spread": "0.37 eV (13%)"}, "vibrations": "calculated", "log10_prefactor_per_second_at_250_C": 12.4, "notes_on_the_results": {"doubts": ["Its reaction energy is that of a lower form of the product, to which no way was calculated."]}}, "other_reactions": [{"equation": "iPrOH → C₃H₇O* + H*, by C–H scission", "r²SCAN+rVV10": {"reaction_energy_eV": -1.98}, "notes_on_the_results": {"doubts": ["A path with a saddle 0.79 eV lower was passed over, for its poorer product or its other stages."]}}]}, "HfO₂": {"cell": "1.19 nm², 105 atoms before the gas, 1×1 k-points and 540 eV", "whole_molecule": {"held_by": "1 bond between its O and the face's Hf and 1 hydrogen bond between its H and the face's O", "shortest_distances_Å": {"its O to the face's Hf": 2.39, "its H to the face's O": 2.1}, "bader_charge_of_the_bound_molecule_e": 0.01, "binding_energy_eV": {"r²SCAN+rVV10": -1.25, "rev-vdW-DF2": -1.05, "optB88-vdW": -1.25, "HSE06-D3(BJ)": -1.26, "ωB97M-V": -1.31, "spread": "0.26 eV (21%)"}, "vibrations": "calculated", "desorption": {"log10_prefactor_per_second_at_250_C": 17.3, "log10_rate_constant_per_second": {"r²SCAN+rVV10": [3.7, 6.3, 8.1], "rev-vdW-DF2": [6.0, 8.2, 9.7], "optB88-vdW": [3.7, 6.3, 8.1], "HSE06-D3(BJ)": [3.6, 6.3, 8.0], "ωB97M-V": [3.0, 5.7, 7.6], "spread": [3.0, 2.5, 2.1]}}}, "fastest_reaction_by_r²SCAN+rVV10_at_250_C": {"equation": "OH* + iPrOH → OiPr* + H₂O", "sort": "condensation of its O–H with the face's O–H group", "lengths_at_its_top_Å": {"O–H, parting": 1.18, "H–O, forming": 1.24, "Hf–O, forming": 2.21}, "desorption_barrier_of_the_by_product_eV": {"r²SCAN+rVV10": 1.0, "rev-vdW-DF2": 0.87, "optB88-vdW": 0.96, "HSE06-D3(BJ)": 0.88, "ωB97M-V": 1.01, "spread": "0.14 eV (14%)"}, "vibrations": "calculated", "log10_prefactor_per_second_at_250_C": 12.8}, "other_reactions": [{"equation": "iPrOH → OiPr* + H*, by O–H scission", "r²SCAN+rVV10": {"reaction_energy_eV": -1.1}, "notes_on_the_results": {"doubts": ["At 250 °C its product mostly falls back."]}}]}}, "inhibitor_layers": {"W(110)": {"form": "a layer of C₃H₇O from iPrOH, held by O–W bonds (iPrOH → C₃H₇O* + ½ H₂)", "molecules_in_the_cell": 6, "molecules_per_nm2": 4.0, "height_Å": 4.6, "bonds_to_the_face": {"O–W": {"for_each_molecule": 2.7, "mean_Å": 2.2}}, "share_of_the_face_hidden_from_above": 0.89, "widest_opening_from_above_Å": 1.3, "widest_opening_with_one_missing_Å": 2.4, "energy_of_adding_the_first_eV": {"r²SCAN+rVV10": -1.94, "rev-vdW-DF2": -1.75, "optB88-vdW": -1.84, "spread": "0.19 eV (10%)"}, "loss_by_heat": {"equation": "C₃H₇O* → C₃H₇* + O*", "doubts": ["Some of these results are doubtful; see the notes after them."], "reaction_energy_eV": {"r²SCAN+rVV10": -0.84, "rev-vdW-DF2": -0.67, "optB88-vdW": -0.61, "spread": "0.23 eV (27%)"}, "vibrations": "estimated", "log10_rate_of_crossing_its_top_per_molecule_per_second": {"r²SCAN+rVV10": [6.0, 7.4, 8.4], "rev-vdW-DF2": [5.3, 6.9, 7.9], "optB88-vdW": [5.4, 6.9, 8.0], "spread": [0.7, 0.5, 0.5]}, "notes_on_the_results": {"doubts": ["Its top has no imaginary vibration among the atoms that were moved, so it's very flat, or needs more of the face to move.", "Its saddle is DFT's version of a proposed path's top, and wasn't joined to the reactants and the product, so a higher one may lie on the way.", "In C₃H₇O* → C₃H₇* + O* nothing was followed to the gas. Its products were reached by no joined path, and may still lie far above their lowest places. So the molecule may decompose nearly as fast as it crosses that top.", "The layer is crowded, in that its weakest molecule gains 0.8 eV less than a lone one in r²SCAN+rVV10. Any one molecule's loss can relieve that, so a fast loss may only thin the layer."]}}, "loss_by_H₂O": {"equation": "C₃H₇O* + H₂O → iPrOH + OH*", "doubts": ["Some of these results are doubtful; see the notes after them."], "note": "In r²SCAN+rVV10 its top is crossed far faster than this, and the rate is set by the escape of what leaves.", "reaction_energy_with_the_by_product_adsorbed_eV": {"r²SCAN+rVV10": -0.37, "rev-vdW-DF2": -0.31, "optB88-vdW": -0.37, "spread": "0.06 eV (16%)"}, "reaction_energy_with_the_by_product_in_the_gas_eV": {"r²SCAN+rVV10": 0.71, "rev-vdW-DF2": 0.62}, "the_same_with_the_product_settled_to_a_lower_form_which_the_rates_do_not_use_eV": {"r²SCAN+rVV10": 0.38, "rev-vdW-DF2": 0.35, "optB88-vdW": 0.47, "spread": "0.12 eV (32%)"}, "vibrations": "calculated", "notes_on_the_results": {"doubts": ["This is of H₂O's binding. The face has rearranged under the bound molecule, in that 1 of its W–O bonds parted. The binding includes that, and no barrier to it was searched for.", "The layer is crowded, in that its weakest molecule gains 0.8 eV less than a lone one in r²SCAN+rVV10. Any one molecule's loss can relieve that, so a fast loss may only thin the layer."]}}}, "HfO₂": {"form": "a layer of C₃H₇O from iPrOH, held by O–Hf bonds, in place of some of the face's OH (iPrOH + OH* → C₃H₇O* + H₂O)", "molecules_in_the_cell": 6, "molecules_per_nm2": 5.0, "height_Å": 2.8, "bonds_to_the_face": {"O–Hf": {"for_each_molecule": 1.7, "mean_Å": 2.15}}, "share_of_the_face_hidden_from_above": 0.91, "widest_opening_from_above_Å": 1.8, "widest_opening_with_one_missing_Å": 1.9, "face's_protons_left_in_the_cell": {"O–H": 2}, "energy_of_adding_the_first_eV": {"r²SCAN+rVV10": -0.2, "rev-vdW-DF2": -0.16, "optB88-vdW": -0.26, "HSE06-D3(BJ)": -0.26, "ωB97M-V": -0.23, "spread": "0.10 eV (50%)"}, "loss_by_heat": {"equation": "C₃H₇O* + H* → iPrOH", "doubts": ["Some of these results are doubtful; see the notes after them."], "reaction_energy_with_the_by_product_in_the_gas_eV": {"r²SCAN+rVV10": 1.19, "rev-vdW-DF2": 0.93, "optB88-vdW": 1.13, "HSE06-D3(BJ)": 1.14, "ωB97M-V": 1.26, "spread": "0.33 eV (28%)"}, "vibrations": "calculated", "log10_rate_per_molecule_per_second": {"r²SCAN+rVV10": [4.9, 7.5, 9.0], "rev-vdW-DF2": [7.9, 9.4, 10.1], "optB88-vdW": [5.5, 7.9, 9.4], "HSE06-D3(BJ)": [5.5, 7.8, 9.1], "ωB97M-V": [4.1, 6.8, 8.4], "spread": [2.6, 1.7]}, "notes_on_the_results": {"doubts": ["The step C₃H₇O* + H* → iPrOH uses up a cell's 2 remaining acidic H, so by itself it can take at most 2 of its 6 molecules, and only thins the layer.", "The layer is crowded, in that its weakest molecule gains 0.6 eV less than a lone one in r²SCAN+rVV10. Any one molecule's loss can relieve that, so a fast loss may only thin the layer."]}}, "loss_by_H₂O": {"equation": "C₃H₇O* + H₂O → iPrOH + OH*", "doubts": ["Where a top has no imaginary vibration, its softest one is taken as the reaction's.", "Some of these results are doubtful; see the notes after them."], "reaction_energy_with_the_by_product_in_the_gas_eV": {"r²SCAN+rVV10": 0.09, "rev-vdW-DF2": 0.06, "optB88-vdW": 0.22, "HSE06-D3(BJ)": 0.15, "ωB97M-V": 0.22, "spread": "0.16 eV"}, "vibrations": "calculated", "notes_on_the_results": {"doubts": ["Its top has no imaginary vibration among the atoms that were moved, so it's very flat, or needs more of the face to move.", "The layer is crowded, in that its weakest molecule gains 0.6 eV less than a lone one in r²SCAN+rVV10. Any one molecule's loss can relieve that, so a fast loss may only thin the layer."]}}, "notes_on_the_results": {"doubts": ["At 200 °C, with the inhibitor at 100 Pa and what it gives off at 0.1 Pa, this layer's free energy is about 0.2 eV a cell above that of a layer of 5 molecules, by r²SCAN+rVV10 and a lone molecule's thermal terms. So it would fill only with more of the inhibitor, or less of that gas."]}}}, "precursor_on_a_full_layer": {"W(110)": {"note": "These take the layer as given, though r²SCAN+rVV10 doesn't show it to stay at 150 or 250 or 350 °C.", "cell": "1.48 nm², with 150 atoms in the slab and its layer, 2×2 k-points and a cutoff of 540 eV", "whole_molecule": {"held_by": "no bond or hydrogen bond, going by distances", "shortest_distances_Å": {"its Hf to an inhibitor's H": 3.08}, "bader_charge_of_the_bound_molecule_e": 0.02, "binding_energy_eV": {"r²SCAN+rVV10": -0.74, "rev-vdW-DF2": -0.6, "optB88-vdW": -0.89, "spread": "0.29 eV (39%)"}, "vibrations": "estimated", "desorption": {"log10_rate_constant_per_second": {"r²SCAN+rVV10": [11.6, "at once", "at once"], "rev-vdW-DF2": ["at once", "at once", "at once"], "optB88-vdW": [9.8, 11.6, 12.8]}}}, "fastest_reaction_by_r²SCAN+rVV10_at_250_C": {"equation": "Hf(NMe₂)₄ → C₈H₂₃HfN₄* + H*, by C–H scission, where the product has changes beyond this equation (1 more C–H bond parted)", "doubts": ["Some of these results are doubtful; see the notes after them."], "sort": "scission of one of its C–H bonds", "lengths_at_its_top_Å": {"C–H, parting": 1.59}, "reaction_energy_eV": {"r²SCAN+rVV10": -0.67, "rev-vdW-DF2": -0.24, "optB88-vdW": -0.47, "spread": "0.43 eV (64%)"}, "vibrations": "estimated", "log10_prefactor_per_second_at_250_C": 10.1, "notes_on_the_results": {"doubts": ["Other bonds changed too, or an inhibitor was pushed up, and the energies include that."]}}}, "HfO₂": {"note": "These take the layer as given, though r²SCAN+rVV10 doesn't show it to stay at 150 or 250 or 350 °C.", "cell": "1.19 nm², with 159 atoms in the slab and its layer, 1×1 k-points and a cutoff of 540 eV", "not_searched": ["The clean face's reaction Hf(NMe₂)₄ → Hf(NMe₂)₃* + NMe₂* wasn't searched here."], "whole_molecule": {"held_by": "no bond or hydrogen bond, going by distances", "shortest_distances_Å": {"its H to an inhibitor's H": 2.12}, "height_of_its_Hf_above_the_undisturbed_layer's_highest_heavy_atom_Å": 1.8, "bader_charge_of_the_bound_molecule_e": 0.01, "binding_energy_eV": {"r²SCAN+rVV10": -0.74, "rev-vdW-DF2": -0.63, "optB88-vdW": -1.0, "HSE06-D3(BJ)": -0.77, "ωB97M-V": -0.85, "spread": "0.37 eV (50%)"}, "vibrations": "estimated", "desorption": {"log10_rate_constant_per_second": {"r²SCAN+rVV10": [11.6, "at once", "at once"], "rev-vdW-DF2": [12.9, "at once", "at once"], "optB88-vdW": [8.6, 10.6, 11.9], "HSE06-D3(BJ)": [11.2, 12.7, "at once"], "ωB97M-V": [10.3, 12.0, 13.1], "spread": [4.3, null, null]}}}, "fastest_reaction_by_r²SCAN+rVV10_at_250_C": {"equation": "Hf(NMe₂)₄ → HfC₈H₂₄N₄(H)*, with what it took from the face in brackets", "doubts": ["Some of these results are doubtful; see the notes after them."], "sort": "a reaction in which the face's O–H bond parts", "lengths_at_its_top_Å": {"O–H, parting": 1.27, "N–H, forming": 1.31}, "reaction_energy_eV": {"r²SCAN+rVV10": 0.57, "rev-vdW-DF2": 0.62, "optB88-vdW": 0.27, "HSE06-D3(BJ)": 0.65, "ωB97M-V": 0.57, "spread": "0.38 eV (67%)"}, "vibrations": "estimated", "log10_prefactor_per_second_at_250_C": 8.8, "notes_on_the_results": {"doubts": ["By r²SCAN+rVV10 at 250 °C its product mostly falls back, so its rate rests on the assumed further step, and would be higher if that is quicker.", "Its product has a HfC₈H₂₅N₄ with no bond to the face or the layer. Whether that would stay wasn't calculated.", "Other bonds changed too, or an inhibitor was pushed up, and the energies include that."]}}}}, "precursor_on_a_layer_with_one_molecule_missing": {"W(110)": {"note": "These take the layer as given, though r²SCAN+rVV10 doesn't show it to stay at 150 or 250 or 350 °C.", "cell": "1.48 nm², with 139 atoms in the slab and its layer, 2×2 k-points and a cutoff of 540 eV", "whole_molecule": {"held_by": "no bond or hydrogen bond, going by distances", "shortest_distances_Å": {"its Hf to an inhibitor's H": 3.1}, "bader_charge_of_the_bound_molecule_e": 0.01, "binding_energy_eV": {"r²SCAN+rVV10": -0.72, "rev-vdW-DF2": -0.6, "optB88-vdW": -0.87, "spread": "0.27 eV (38%)"}, "vibrations": "estimated", "desorption": {"log10_rate_constant_per_second": {"r²SCAN+rVV10": [11.8, "at once", "at once"], "rev-vdW-DF2": ["at once", "at once", "at once"], "optB88-vdW": [10.1, 11.8, 13.0]}}}, "other_reactions": [{"equation": "Hf(NMe₂)₄ → Hf(NMe₂)₃* + NMe₂*", "doubts": ["Some of these results are doubtful; see the notes after them."], "notes_on_the_results": {"doubts": ["Its product is a neutral HfC₉H₂₅N₃O with no bond to the face or the layer, which could desorb. That wasn't calculated, so its rate isn't that of anything's staying, and leaves out any escape before that product falls back.", "The search moved inhibitors by up to 2.7 Å across the face, and the energies include that. No barrier to those moves was calculated, so the layer may block more than this shows.", "Other bonds changed too, or an inhibitor was pushed up, and the energies include that."]}}]}, "HfO₂": {"note": "These take the layer as given, though r²SCAN+rVV10 doesn't show it to stay at 150 or 250 or 350 °C.", "cell": "1.19 nm², with 150 atoms in the slab and its layer, 1×1 k-points and a cutoff of 540 eV", "not_searched": ["The clean face's reaction Hf(NMe₂)₄ → Hf(NMe₂)₃* + NMe₂* wasn't searched here."], "whole_molecule": {"held_by": "no bond or hydrogen bond, going by distances", "shortest_distances_Å": {"its Hf to an inhibitor's H": 3.4}, "height_of_its_Hf_above_the_undisturbed_layer's_highest_heavy_atom_Å": 2.1, "bader_charge_of_the_bound_molecule_e": 0.02, "binding_energy_eV": {"r²SCAN+rVV10": -0.73, "rev-vdW-DF2": -0.62, "optB88-vdW": -0.94, "HSE06-D3(BJ)": -0.75, "ωB97M-V": -0.81, "spread": "0.32 eV (44%)"}, "vibrations": "estimated", "desorption": {"log10_rate_constant_per_second": {"r²SCAN+rVV10": [11.8, "at once", "at once"], "rev-vdW-DF2": ["at once", "at once", "at once"], "optB88-vdW": [9.2, 11.1, 12.4], "HSE06-D3(BJ)": [11.5, 13.0, "at once"], "ωB97M-V": [10.8, 12.4, "at once"]}}}, "fastest_reaction_by_r²SCAN+rVV10_at_250_C": {"equation": "Hf(NMe₂)₄ → HfC₈H₂₄N₄(H)*, with what it took from the face in brackets", "doubts": ["Some of these results are doubtful; see the notes after them."], "sort": "a reaction in which the face's O–H bond parts", "lengths_at_its_top_Å": {"O–H, parting": 1.25, "N–H, forming": 1.27}, "vibrations": "estimated", "log10_prefactor_per_second_at_250_C": 10.0, "notes_on_the_results": {"doubts": ["By r²SCAN+rVV10 at 250 °C its product mostly falls back, so its rate rests on the assumed further step, and would be higher if that is quicker."]}}, "other_reactions": [{"equation": "O–H* + Hf(NMe₂)₄ → O–Hf(NMe₂)₃* + HNMe₂", "doubts": ["Some of these results are doubtful; see the notes after them."], "r²SCAN+rVV10": {"reaction_energy_with_the_by_product_in_the_gas_eV": 0.87}, "notes_on_the_results": {"doubts": ["Other bonds changed too, or an inhibitor was pushed up, and the energies include that."]}}, {"equation": "[C₃H₇O]* + Hf(NMe₂)₄ → NMe₂* + [C₃H₇O]Hf(NMe₂)₃, where the inhibitor's group is in square brackets", "doubts": ["Some of these results are doubtful; see the notes after them."], "r²SCAN+rVV10": {"reaction_energy_with_the_by_product_in_the_gas_eV": 0.5}, "notes_on_the_results": {"doubts": ["Its saddle wasn't followed down to the reactants and the products."]}}]}}, "comparison": {"about": "These are calculated steps on ideal slabs, and no forecast of whether or where a film grows, even where the methods agree. A rule that we built on such steps called 22 of 50 published cases of selective deposition rightly (44%), where always saying “no selectivity” gets 25. What follows comes from the same states as the rates above. The precursor's uptake is how often an empty site gains it for at least a second. Where the bound molecule stays that long, every collision is assumed to count, less any that a calculated saddle before that state turns back. Otherwise it's the collisions times the chance of its likeliest reaction that leaves its central atom there. It has a range where a product can fall back or carry that atom off, or where the whole molecule, if it ignored its neighbours, would fill most sites but leaves within a second, as the further step that uses that state up takes a second or no time. Where r²SCAN+rVV10 has a by-product leave within that second, its calculated exit is the further step, and gives no range. By our own criterion the inhibitor stays where a lone molecule takes the layer's form within 100 s at 100 Pa, and then can't return to the gas within a second. A form that loses an H to a metal, or an acidic one to a bare metallic nitride's N or a metal's adsorbed O (whose hop to the metal is assumed), stays instead unless it's over 0.2 eV uphill in free energy, with that H adsorbed or gone as H₂ at 0.1 Pa, and always where we lack the H's energy. The layer is then taken to be complete, unless heat removes one of its molecules, or takes one over the top of a scission on a metal (other than a β hydrogen's), within a second, which may only thin it, and the precursor then has no rate. Nor has it where a form that wouldn't last crosses such a top, or loses one of two fragments other than H, sooner than it returns to the gas. Otherwise, where no form stays the surface is taken to be clean, though a few molecules may still break there, and where only another form does, whose layer wasn't calculated, the precursor has no rate. A layer is full by our own cut-off on what a further molecule gains, and a missing molecule's site is as it was before the inhibitor came. Further bonds, cross-links and reactions of a molecule's leftover ligands are left out, and only a few sorts of loss were searched. A form that has given off a by-product is assumed not to return, though on a hydroxylated oxide it might, by taking a neighbouring OH's proton.", "the_inhibitor's_fate": {"W(110)": {"r²SCAN+rVV10": ["thins or decomposes", "thins or decomposes", "thins or decomposes"], "rev-vdW-DF2": ["thins or decomposes", "thins or decomposes", "thins or decomposes"], "optB88-vdW": ["thins or decomposes", "thins or decomposes", "thins or decomposes"]}, "HfO₂": {"r²SCAN+rVV10": ["is thinned by heat", "is thinned by heat", "is thinned by heat"], "rev-vdW-DF2": ["is thinned by heat", "is thinned by heat", "is thinned by heat"], "optB88-vdW": ["is thinned by heat", "is thinned by heat", "is thinned by heat"], "HSE06-D3(BJ)": ["is thinned by heat", "is thinned by heat", "is thinned by heat"], "ωB97M-V": ["is thinned by heat", "is thinned by heat", "is thinned by heat"]}}, "log10_of_the_precursor's_uptake_on_W(110)_over_that_on_HfO₂": {"without the inhibitor": {"r²SCAN+rVV10": [0.0, 0.0, 0.0], "rev-vdW-DF2": [0.0, 0.0, 0.2], "optB88-vdW": [0.0, 0.0, 0.0], "spread": [0.0, 0.0, 0.2]}}, "at_250_C": {"without the inhibitor": "By r²SCAN+rVV10, on W(110) the precursor binds by 4.0 eV and stays, and is assumed to be taken up at every collision, which is an upper limit, as any barrier on its way in is left out. On HfO₂ the precursor is taken up by reacting (O–H* + Hf(NMe₂)₄ → O–Hf(NMe₂)₃* + HNMe₂), at about 10^4 s⁻¹. Its calculated uptake is within tenfold on the two by all 3 methods. It's over 1 s⁻¹ on both by all 3 methods."}}, "run_times": {"about": "Measured hours of all the calculations that this pair draws on, most of which other records share. A card is a GPU.", "programs": ["dft", "dft", "PET-MAD-S 1.6.0", "simple-dftd3 1.7"], "r²SCAN+rVV10": {"core_hours": 2587.38}, "rev-vdW-DF2": {"core_hours": 276.6}, "optB88-vdW": {"core_hours": 263.58}, "HSE06-D3(BJ)": {"core_hours": 208.08, "card_hours": 0.09}, "ωB97M-V": {"core_hours": 725.15, "card_hours": 0.2}, "searches, and other runs": {"core_hours": 957.74, "card_hours": 0.41}}}